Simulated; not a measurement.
{"formula": "V5Ru6Ge", "space_group": "P2/m", "property": "magnetic ground state among collinear orders", "method": {"name": "r²SCAN", "program": "dft", "known_error": "On metals of V to Ni other than oxides and halides in our tests, it told rightly whether a magnet has a net moment or is an antiferromagnet in 82 of 96, made strong magnets' net moments 14% too large on average, and gave moments to 13 of 22 that have no magnetic order. Its competing phases and elements may have used any of our builds. Put on one zero, their energies agreed within 0.13 meV per atom in nine of ten, but about one magnetic run in fifty ended in another state."}, "notes": ["The moments are spins alone, and a site's is that within a sphere whose radius is about 0.4 of its atom's shortest bond.", "A label such as V2 counts that element's sites, in the structure's order.", "Plain r²SCAN's moments in the antiferromagnetic metals that we tested were about right where the measured ones are large, but 1 to 2 μB too high where those are about 2 μB or less. Plain r²SCAN also gives moments, small or large, to many metals that have no magnetic order."], "caution": "Some of these results are doubtful; see the notes after them.", "structure": {"cell": {"a": 4.261, "b": 5.876, "c": 6.68, "beta": 105.69}, "sites": [["V", "1a", 0, 0, 0], ["V", "2m", 0.3554, 0, 0.6525], ["V", "2n", 0.357, 0.5, 0.6537], ["Ru", "2j", 0.5, 0.2474, 0], ["Ru", "4o", 0.1339, 0.2489, 0.3214], ["Ge", "1b", 0, 0.5, 0]], "relaxed_in": "r²SCAN", "starting_structure": "a calculated one from the Alexandria database"}, "values": {"magnetic_order": "antiferromagnetic", "kind_of_order_is_decided_in_this_method": true, "net_moment_μB_per_formula_unit": 0.0, "site_moments_μB": {"V2": [0.76, -0.76], "V3": [0.84, -0.84], "Ru2": [0.06, -0.06]}, "list_of_orders": [{"order": "the ground state's order (spins opposed in none of the V2–V3 pairs at 2.96 Å, all of the V2–V2 pairs at 3.11 Å and none of the V3–V3 pairs at 4.41 Å)", "energy_meV_per_magnetic_atom": -7.1}, {"order": "spins opposed in none of the V2–V3 pairs at 2.96 Å, all of the V2–V2 pairs at 3.11 Å and all of the V3–V3 pairs at 4.41 Å", "energy_meV_per_magnetic_atom": -4.8}, {"order": "parallel spins (1.0 μB on V)", "energy_meV_per_magnetic_atom": 0}]}, "ground_state": {"method": "r²SCAN", "program": "dft", "energy_above_hull_meV_per_atom": 2}, "notes_on_the_results": {"notes": ["By their coarse meshes of k-points, the list's energies can be several meV off.", "Spins are parallel out to 2.94 Å, and opposed in all of the V2–V2 pairs at 3.16 Å and in all of the V3–V3 pairs at 3.18 Å. The spins form (100) layers 1.2 to 2.9 Å apart, two up and two down.", "This is the lowest state found from 36 collinear starts. The list's distances and energies, per magnetic atom, are from rougher runs with fewer k-points, on the structure relaxed from parallel spins. With the two compared states relaxed and with the full k-points, this state lies 10.8 meV per magnetic atom below parallel spins. The list leaves out further states, from +3.5 up. The atoms that count as magnetic here are 4/5 of the V."]}}